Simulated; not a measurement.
{"formula": "MgFeTiO4", "space_group": "P4_1", "property": "magnetic ground state among collinear orders", "method": {"name": "r²SCAN+U (U = 2.5 eV on Fe and 1.4 eV on Ti)", "program": "dft", "known_error": "On oxides and halides with a U in our tests, it told rightly whether a magnet has a net moment or is an antiferromagnet in 158 of 184, missed measured ordered moments by 0.3 μB on average, and gave an order to 10 of 11 that really have none. Its competing phases and elements may have used any of our builds. Put on one zero, their energies agreed within 0.13 meV per atom in nine of ten, but about one magnetic run in fifty ended in another state."}, "notes": ["The moments are spins alone, and a site's is that within a sphere whose radius is about 0.4 of its atom's shortest bond.", "A label such as O2 counts that element's sites, in the structure's order.", "In our tests on oxides, the gap in r²SCAN with a U missed measured ones by 0.5 eV on average, and was about as often too wide as too narrow.", "With a U, an order of the d orbitals can distort a crystal far more than it really does."], "caution": "Some of these results are doubtful; see the notes after them.", "structure": {"cell": {"a": 5.973, "c": 8.502}, "sites": [["Mg", "4a", 0.0002, 0.2517, 0], ["Fe", "4a", 0.2534, 0.5004, 0.7482], ["Ti", "4a", 0.2429, 0.7524, 0.1243], ["O", "4a", 0.0004, 0.2419, 0.2458], ["O", "4a", 0.009, 0.2505, 0.7529], ["O", "4a", 0.2404, 0.4952, 0.4958], ["O", "4a", 0.2507, 0.4955, 0.0035]], "relaxed_in": "r²SCAN+U (U = 2.5 eV on Fe and 1.4 eV on Ti)", "starting_structure": "a calculated one from the Open Quantum Materials Database"}, "values": {"magnetic_order": "ferromagnetic", "kind_of_order_is_decided_in_this_method": false, "net_moment_μB_per_formula_unit": 4.0, "magnetisation_T": 0.61, "site_moments_μB": {"Fe": 3.44, "Ti": 0.05, "O2": 0.03, "O4": 0.06, "O3": 0.05}, "list_of_orders": [{"order": "spins opposed in none of the Fe–Fe pairs at 2.98 Å, none at 5.17 Å and half at 5.19 Å", "energy_meV_per_magnetic_atom": 0.0}, {"order": "parallel spins", "energy_meV_per_magnetic_atom": 0}, {"order": "spins opposed in none of the Fe–Fe pairs at 2.98 Å, none at 5.17 Å and all at 5.19 Å", "energy_meV_per_magnetic_atom": 0.1}, {"order": "spins opposed in 1/4 of the Fe–Fe pairs at 2.98 Å, half at 5.17 Å and half at 5.19 Å", "energy_meV_per_magnetic_atom": 2.9}, {"order": "spins opposed in all of the Fe–Fe pairs at 2.98 Å, none at 5.17 Å and none at 5.19 Å", "energy_meV_per_magnetic_atom": 9.7}]}, "ground_state": {"method": "r²SCAN+U", "program": "dft", "energy_above_hull_meV_per_atom": 14}, "notes_on_the_results": {"notes": ["By their coarse meshes of k-points, the list's energies can be several meV off.", "The crystal's structure is within 0.1 Å of space group P4_122.", "The crystal's relaxation began in space group P4_122 with 28 atoms in the primitive cell, and didn't keep that symmetry.", "The lowest calculated mixture of competing phases rests on the fitted energy of Fe, with which that metal's compounds are usually off by 0.1 eV for each of its atoms, and seldom by over 0.3. Alloys and other metal-rich compounds of Fe are left out in r²SCAN+U, and one of them might lower the mixture.", "The magnetic order is undecided, since the lowest states are too close to rank with confidence. One of them has opposed spins and no net moment, and the values are for another.", "This is the lowest state found from ten collinear starts. The list's distances and energies, per Fe, are from rougher runs with fewer k-points, on the structure relaxed from parallel spins. With the full k-points, and relaxed only where that promised a gain, the best other state lies within 0.1 meV per Fe of it. The gap depends on the order: in r²SCAN+U and on the same k-points, another state, with opposed spins and no net moment, has a gap that is 0.21 eV wider. In the rougher runs, an opposed order at +0.1 meV per Fe has a gap in r²SCAN+U that is 0.26 eV wider than parallel spins'. The list leaves out further states, from +5.3 up.", "The electrons with a U may settle in several states, and this is the lowest that a search found in this cell. The orbitals with a U have less symmetry than the starting structure, and the atoms were free to follow."]}}